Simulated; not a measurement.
{"subject": "Diffusion of one Ni adatom on bare GaN(10-10)", "series": ["Adatoms on bare GaN(10-10), in which the adatom changes", "Ni adatoms on bare faces of compounds and semiconductors, in which the substrate changes"], "substrate": "The cell has Ga₄₈N₄₈ and one adatom, in 10.85 × 10.35 Å at 118°, and is 24.6 Å high. The slab was cut from the bulk crystal, with 4 bilayers and a bare, relaxed back. The lowest 2 are held. Its lattice constants are r²SCAN+rVV10's. The clean slab was relaxed in each semilocal method, also from one random shake, which found nothing lower by over 0.02 eV.", "method": {"r²SCAN+rVV10": "Plane-wave PAW in the DFT code, with a cutoff of 510 eV (the middle of a smooth one), 2 × 2 k-points centred on Γ, Gaussian smearing of 0.01 eV extrapolated to zero, and a dipole correction. Spin is collinear, with a free moment. Each site and saddle is converged to 0.03 eV/Å on DFT's own forces, and each saddle's DFT curvature along its path is negative or nearly zero, unless a doubt says otherwise. Forces had an SCF tolerance of 1e-6 eV an atom, which is looser than the default. Each energy had the default, and the program's search for lower electronic states.", "rev-vdW-DF2": "Converged in the same way in the same cell, with a cutoff of 510 eV. Its points began at r²SCAN+rVV10's, and it had no search of its own for other sites or paths.", "PBEsol": "Converged in the same way in the same cell, with a cutoff of 510 eV. Its points began at r²SCAN+rVV10's, and it had no search of its own for other sites or paths.", "HSE06+D3(BJ)": "Single points on r²SCAN+rVV10's structures, at 510 eV, with the search for lower electronic states. D3 has its published weights, under which its coefficients can jump along a path, so the barriers are HSE06's without it. Only each route's highest saddle was repeated.", "search": "The learned potential PET-OMat-S v1.0.0, corrected to this case's 64 r²SCAN+rVV10 points, proposed the structures. From 18 unlike places it found 4 sites and traced 7 paths between sites. Exchange with the surface's atoms isn't covered. Every energy here is DFT's, but which sites a saddle joins, and the stability of each point in other directions, rest on that corrected potential. Routes that stop at a minimum beneath the surface weren't sought.", "left_out": "The energies have no zero-point or thermal part, and no spin–orbit coupling. The cell is neutral, and the surface has no defects but those named."}, "known_errors": ["Against 87 measured barriers on flat faces, mostly of metals, r²SCAN+rVV10's median error is 26% (0.08 eV), more often too high than too low, which misses our mark of 20%. Between cases that share an adatom or a substrate and differ by over 0.1 eV, it has the right order in 169 of 186 pairs, with a mean error of 47% of the mean difference. The measurements have errors too, and those of different laboratories sometimes differ severalfold. Only 9 of them aren't on metals (Ge(001), Si(001), TiO2(110), graphene), and there the median error is 31% (0.09 eV), or 26% in PBEsol.", "Against 26 measured adsorption energies of metal atoms, nearly all on metals, r²SCAN+rVV10's median error is 26% (0.53 eV; always guessing the measured median gives 15%), and it binds too strongly in 21. That misses our mark of 10%.", "A harder search from other starts, begun on another potential, was made for 19 random cases of this sort (4 slower ones, on the less symmetric faces above all, had not ended, and may do worse). It changed 1 of 18 barriers by over 0.03 eV (+0.12 eV), and 3 more had a value in only one of the searches. Rearranged structures are only met by chance, and it met one over 0.1 eV below the usual search's lowest in 4 of those cases. In one its lowest site was 0.1 eV (3%) lower.", "Thicker or wider slabs of this sort weren't tried with an adatom."], "meanings": "An adsorption energy is from the clean slab and the free atom, and is negative where the atom binds. A barrier for hopping is the highest saddle on the lowest route that was found from the adatom's lowest site to a copy of it, less that site's energy. A structure counts as rearranged, and not as a site, if an atom of the slab has left its place, or if the adatom lies over 2 Å below where it would touch the slab from above (by covalent radii).", "doubts": ["Some of these results are doubtful; see the notes after them."], "energies_eV": {"barrier for hopping, in any other direction": {"r²SCAN+rVV10": 1.362, "rev-vdW-DF2": 1.49, "PBEsol": 1.44, "HSE06": 1.345}, "adsorption energy": {"r²SCAN+rVV10": -2.781, "rev-vdW-DF2": -3.026, "PBEsol": -3.27, "HSE06+D3(BJ)": -2.474}}, "not_found": ["r²SCAN+rVV10 has no barrier for hopping in the easiest direction, as it didn't converge on a saddle at the top of the path."], "agreement_between_methods": ["The adsorption energy spans 0.796 eV among these 4 methods, or 28% of their mean size.", "They agree on the sign of each energy that more than one of them gives."], "rates_per_second": {"about": "At 25, 100, 250 and 400 °C, for crossing one copy of that saddle from the site that its barrier counts from, by transition-state theory with no tunnelling or recrossing. Every method takes r²SCAN+rVV10's prefactors, which treat the adatom alone, on a held slab, as a quantum harmonic oscillator. The prefactors haven't been checked against measurements, and an error of 0.1 eV in a barrier changes a rate 49-fold at 25 °C and 5.6-fold at 400 °C.", "hopping, in any other direction": {"prefactor": "5.3e12, 5.2e12, 5.1e12, 5.1e12 (from vibrations of 2.2, 4.7 and 7.1 THz at the site, and 3.3 and 4.3 THz across the saddle)", "r²SCAN+rVV10": "5.0e-11, 2.1e-6, 3.9e-1, 3.2e2", "rev-vdW-DF2": "3.4e-13, 3.9e-8, 2.3e-2, 3.5e1", "PBEsol": "2.4e-12, 1.8e-7, 6.8e-2, 8.4e1", "HSE06": "9.7e-11, 3.5e-6, 5.6e-1, 4.3e2", "fastest_over_slowest": "2.8e2, 91, 25, 12"}}, "routes_in_r²SCAN+rVV10": {"barrier for hopping, in any other direction": "The route runs across [1-210]. On the corrected potential the route has 2 moves, of 3.5 and 1.7 Å, and advances by (-2.5, 4.5) Å."}, "sites_and_saddles_in_r²SCAN+rVV10": {"lowest site": {"nearest_neighbours_A": "1 N at 1.84, 1 Ga at 2.43", "height_over_the_clean_slab's_outermost_atom_A": 1.44, "most_displaced_atom_of_the_slab": "Ga, by 0.36 Å", "adatom's_Bader_charge_e": 0.22, "adatom's_Hirshfeld_moment_muB": 0.33, "highest_filled_and_lowest_empty_level_at_the_sampled_k_points_from_the_vacuum_eV": {"r²SCAN+rVV10": [-4.66, -3.91], "HSE06+D3(BJ)": [-4.94, -3.28]}, "atoms_around_the_adatom_A": "Ni 0.00 0.00 0.00; N 0.55 -1.03 -1.42; Ga -0.96 1.76 -1.38; Ga 1.71 0.29 -2.30; Ga -1.19 -1.28 -2.30; N 0.75 1.96 -2.37; N -2.06 0.43 -2.36; Ga 1.44 -2.66 -1.64; N 3.37 0.44 -1.44; N -2.21 -2.59 -1.44; N -1.85 3.40 -1.44; Ga 1.75 3.41 -1.70"}, "saddle of the hop in another direction": {"energy_over_the_lowest_site_eV": 1.362, "nearest_neighbours_A": "2 Ga at 2.40", "height_over_the_clean_slab's_outermost_atom_A": 1.6, "most_displaced_atom_of_the_slab": "Ga, by 0.11 Å", "adatom's_Bader_charge_e": 0.14, "adatom's_Hirshfeld_moment_muB": 1.61, "cell's_moment_muB": 2.0, "highest_filled_and_lowest_empty_level_at_the_sampled_k_points_from_the_vacuum_eV": {"r²SCAN+rVV10": [-5.05, -4.28], "HSE06+D3(BJ)": [-5.01, -3.77]}, "adatom's_rough_share_of_the_motion_along_the_path": 0.93, "atoms_around_the_adatom_A": "Ni 0.00 0.00 0.00; Ga -1.48 -0.68 -1.76; Ga 1.38 0.87 -1.76; N 0.32 -0.58 -2.50; N -2.32 0.95 -1.63; N 0.47 2.46 -1.63; Ga -1.22 2.25 -2.43; Ga 1.24 -2.29 -2.41; N 0.15 -3.59 -1.60; N 2.94 -2.08 -1.60; N -2.49 -2.11 -2.49; N 3.12 0.94 -2.49"}, "other site 1": {"energy_over_the_lowest_site_eV": 0.041, "nearest_neighbours_A": "1 N at 1.77, 1 Ga at 2.25", "height_over_the_clean_slab's_outermost_atom_A": 1.67, "most_displaced_atom_of_the_slab": "Ga, by 0.29 Å", "adatom's_Bader_charge_e": 0.17, "adatom's_Hirshfeld_moment_muB": 0.0, "highest_filled_and_lowest_empty_level_at_the_sampled_k_points_from_the_vacuum_eV": {"r²SCAN+rVV10": [-4.4, -3.51]}, "atoms_around_the_adatom_A": "Ni 0.00 0.00 0.00; N -0.23 0.42 -1.71; Ga 0.72 -1.32 -1.67; Ga -1.94 0.17 -2.49; Ga 0.92 1.72 -2.49; N -3.01 -1.13 -1.66; N 2.59 1.91 -1.66; N -0.35 -2.66 -2.56; N 2.42 -1.15 -2.56; Ga -2.13 -2.69 -1.91; Ga 3.42 0.32 -1.91"}, "other site 2": {"energy_over_the_lowest_site_eV": 0.09, "nearest_neighbours_A": "2 N at 2.03, 2 Ga at 2.48, 1 Ga at 2.57", "height_over_the_clean_slab's_outermost_atom_A": 1.31, "most_displaced_atom_of_the_slab": "Ga, by 0.24 Å", "adatom's_Bader_charge_e": 0.36, "adatom's_Hirshfeld_moment_muB": 1.34, "cell's_moment_muB": 2.0, "highest_filled_and_lowest_empty_level_at_the_sampled_k_points_from_the_vacuum_eV": {"r²SCAN+rVV10": [-4.3, -3.85]}, "atoms_around_the_adatom_A": "Ni 0.00 0.00 0.00; N -1.54 -0.29 -1.29; N 1.08 1.14 -1.29; Ga -0.64 -1.97 -1.36; Ga 2.00 -0.53 -1.37; Ga -0.54 1.00 -2.30; N 1.03 -1.90 -2.30; N -1.46 2.69 -2.23; Ga -3.28 -0.55 -2.06; Ga 2.25 2.46 -2.06; N -0.22 0.41 -4.11"}, "other site 3": {"energy_over_the_lowest_site_eV": 0.347, "nearest_neighbours_A": "1 N at 1.98, 1 Ga at 2.32, 2 Ga at 2.41", "height_over_the_clean_slab's_outermost_atom_A": 0.9, "most_displaced_atom_of_the_slab": "Ga, by 0.29 Å", "adatom's_Bader_charge_e": 0.34, "adatom's_Hirshfeld_moment_muB": 0.55, "highest_filled_and_lowest_empty_level_at_the_sampled_k_points_from_the_vacuum_eV": {"r²SCAN+rVV10": [-5.03, -4.02]}, "atoms_around_the_adatom_A": "Ni 0.00 0.00 0.00; N -0.36 0.66 -1.83; Ga 0.58 -1.08 -1.97; Ga 0.63 2.14 -0.90; Ga -2.14 0.64 -0.90; N 2.15 -0.77 -0.88; N -0.53 -2.22 -0.88; N 2.39 2.25 -1.74; N -3.18 -0.78 -1.74; Ga 3.31 0.55 -1.67; Ga -2.26 -2.47 -1.67; N -0.23 3.76 -0.91; N -3.03 2.24 -0.91; Ga -0.72 1.32 -3.65; Ga 3.07 -2.34 -1.13; Ga 0.29 -3.85 -1.13; N 0.86 -1.59 -3.76"}}, "clean_surface": {"band_edges_on_a_Γ_centred_2x2_mesh_from_the_vacuum_eV": {"r²SCAN+rVV10": [-5.87, -3.9], "HSE06+D3(BJ)": [-6.27, -3.46]}, "the_same_at_the_k_points_of_the_adatom's_runs,_which_can_miss_the_edges": {"r²SCAN+rVV10": [-5.87, -3.91], "HSE06+D3(BJ)": [-6.27, -3.46]}}, "free_atom": {"moment_muB": {"r²SCAN+rVV10": 2.0, "rev-vdW-DF2": 2.0, "PBEsol": 2.0, "HSE06+D3(BJ)": 2.0}}, "notes_on_the_results": {"doubts": ["For the free atom, the program warned in rev-vdW-DF2 that it couldn't confirm the electronic state as the lowest.", "In r²SCAN+rVV10 the spin differs between a site and its saddle. The barrier assumes that it changes freely, and a crossing of the two states elsewhere on the path could lie higher.", "The methods give the adatom unlike spins at its lowest site, with 0.3 μB in r²SCAN+rVV10, 0.0 μB in rev-vdW-DF2, 0.0 μB in PBEsol and 1.6 μB in HSE06+D3(BJ)."]}, "run_times": ["r²SCAN+rVV10 relaxation of a clean slab (96 atoms): 100 s on 16 vCPUs (AMD EPYC).", "search for sites and paths on the learned potential PET-OMat-S v1.0.0 (97 atoms): 218 s on 8 vCPUs (Intel Xeon).", "r²SCAN+rVV10 single points that steer the search in the DFT code, 8 runs (97 atoms): 212 to 2,527 s each on 16 vCPUs (AMD EPYC, Intel Xeon).", "search for sites and paths on the learned potential PET-OMat-S v1.0.0, corrected to the DFT points so far, 5 runs (97 atoms): 223 to 468 s each on 8 vCPUs (AMD EPYC).", "r²SCAN+rVV10 points that settle a minimum, and its search for lower states, in the DFT code, 4 runs (97 atoms): 917 to 1,358 s each on 16 vCPUs (AMD EPYC, Intel Xeon).", "r²SCAN+rVV10 points that settle a saddle, and its search for lower states, in the DFT code, 5 runs (97 atoms): 1,409 to 3,005 s each on 16 vCPUs (AMD EPYC 9755, Intel Xeon, Intel Xeon 6975P-C, Intel Xeon Platinum 8488C).", "r²SCAN+rVV10 single point of a clean slab, with the search for lower states, in the DFT code (96 atoms): 75 s on 16 vCPUs (AMD EPYC).", "r²SCAN+rVV10 states of a free atom in the DFT code (1 atoms): 150 s on 8 vCPUs (AMD EPYC).", "r²SCAN+rVV10 single point of a clean slab, for its band edges, in the DFT code (96 atoms): 11 s on one H200.", "r²SCAN+rVV10 single points for the adatom's vibrations in the DFT code, 2 runs (97 atoms): 430 to 792 s each on 16 vCPUs (Intel Xeon).", "rev-vdW-DF2 relaxation of a clean slab, 2 runs (96 atoms): 28 to 140 s each on 16 vCPUs (AMD EPYC).", "rev-vdW-DF2 single point of a clean slab, with the search for lower states, in the DFT code (96 atoms): 91 s on 16 vCPUs (AMD EPYC).", "rev-vdW-DF2 states of a free atom in the DFT code (1 atoms): 324 s on 8 vCPUs (AMD EPYC).", "rev-vdW-DF2 points that settle a minimum, and its search for lower states, in the DFT code (97 atoms): 602 s on 16 vCPUs (Intel Xeon 6975P-C).", "rev-vdW-DF2 points that settle a saddle, and its search for lower states, in the DFT code (97 atoms): 529 s on 16 vCPUs (Intel Xeon).", "PBEsol relaxation of a clean slab, 2 runs (96 atoms): 22 to 100 s each on 16 vCPUs (AMD EPYC).", "PBEsol single point of a clean slab, with the search for lower states, in the DFT code (96 atoms): 62 s on 16 vCPUs (AMD EPYC).", "PBEsol states of a free atom in the DFT code (1 atoms): 27 s on 8 vCPUs (AMD EPYC).", "PBEsol points that settle a minimum, and its search for lower states, in the DFT code (97 atoms): 657 s on 16 vCPUs (AMD EPYC 9755).", "PBEsol points that settle a saddle, and its search for lower states, in the DFT code (97 atoms): 463 s on 16 vCPUs (Intel Xeon).", "HSE06+D3(BJ) single point of a clean slab, with the search for lower states, in the DFT code (96 atoms): 38 s on one H200.", "HSE06+D3(BJ) states of a free atom in the DFT code (1 atoms): 253 s on 8 vCPUs (AMD EPYC).", "HSE06+D3(BJ) single point of a clean slab, for its band edges, in the DFT code (96 atoms): 11 s on one H200.", "HSE06+D3(BJ) single points, with the search for lower states, in the DFT code (97 atoms): 169 s on one H100."]}